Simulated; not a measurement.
{"formula": "Ba3Fe2NpO9", "space_group": "P-3m1", "property": "magnetic ground state among collinear orders", "method": {"name": "r²SCAN+U (U = 2.5 eV on Fe)", "program": "dft", "known_error": "On oxides and halides with a U in our tests, it told rightly whether a magnet has a net moment or is an antiferromagnet in 158 of 184, missed measured ordered moments by 0.3 μB on average, and gave an order to 10 of 11 that really have none."}, "notes": ["The moments are spins alone, and a site's is that within a sphere whose radius is about 0.4 of its atom's shortest bond.", "The values with spin–orbit coupling rest on a further run, with no atom moved and the spins started along c. All the others leave it out. A small change in an actinide's spin doesn't show that the coupling matters little.", "A partly filled 5f shell has several states in r²SCAN, and a calculation can end in one that is up to 0.1 eV per atom above the lowest, with another gap and another ranking of the magnetic orders.", "The moments on neptunium are the spins alone, without the orbital moment, which opposes the spin and is usually as large or larger. The real moments on neptunium, and their order, may be quite different, or they may vanish.", "The fillings of the 5f orbitals in these states weren't compared, so some of the difference between them may not be a coupling of the spins.", "r²SCAN puts the filled 5f levels of neptunium too high and the empty ones too low, so the real gap may be much wider than r²SCAN's, as it was by 1.5 to 2 eV in our tests of three dioxides.", "With spin–orbit coupling a gap in r²SCAN+U is usually too narrow, so it needn't be nearer the real one than the gap without."], "caution": "Some of these results are doubtful; see the notes after them.", "structure": {"cell": {"a": 5.8, "c": 7.17}, "sites": [["Ba", "1a", 0, 0, 0], ["Ba", "2d", "1/3", "2/3", 0.3185], ["Fe", "2d", "1/3", "2/3", 0.8553], ["Np", "1b", 0, 0, 0.5], ["O", "3e", 0.5, 0, 0], ["O", "6i", 0.1673, 0.8327, 0.6674]], "relaxed_in": "r²SCAN+U (U = 2.5 eV on Fe)", "starting_structure": "a calculated one from the Alexandria database"}, "values": {"magnetic_order": "antiferromagnetic", "kind_of_order_is_decided_in_this_method": true, "net_moment_μB_per_formula_unit": 0.0, "site_moments_μB": {"Fe": [3.87, -3.87], "Np": [1.16, -1.16]}, "with_spin_orbit": {"sizes_of_spin_moments_μB": {"Fe": 3.87, "Np": 1.08}}, "without_it_on_the_same_k_points": {"sizes_of_spin_moments_μB": {"Fe": 3.87, "Np": 1.16}}, "list_of_orders": [{"order": "the ground state's order (spins opposed in all of the Fe–Fe pairs at 3.97 Å and none of the Fe–Np pairs at 4.20 Å)", "energy_meV_per_magnetic_atom": -125}, {"order": "spins opposed in all of the Fe–Fe pairs at 3.97 Å and half of the Fe–Np pairs at 4.20 Å", "energy_meV_per_magnetic_atom": -96}, {"order": "spins opposed in all of the Fe–Fe pairs at 3.97 Å and all of the Fe–Np pairs at 4.20 Å (0.9 μB on Np)", "energy_meV_per_magnetic_atom": -71}, {"order": "parallel spins", "energy_meV_per_magnetic_atom": 0}, {"order": "Fe opposed to Np (spins opposed in none of the Fe–Fe pairs at 3.97 Å and all of the Fe–Np pairs at 4.20 Å) (0.8 μB on Np)", "energy_meV_per_magnetic_atom": 64}]}, "ground_state": {"method": "r²SCAN+U", "program": "dft", "energy_above_hull_meV_per_atom": 0}, "notes_on_the_results": {"notes": ["By their coarse meshes of k-points, the list's energies can be several meV off.", "Spins are opposed in all of the Fe–Fe pairs at 3.94 Å and in none of the Fe–Np pairs at 4.21 Å. The spins form (001) layers 2.1 to 2.5 Å apart, three up and three down. The pairs that O bridges at over 140° are Fe–O–Fe at 3.94 Å (180°), all opposed; and Fe–O–Np at 4.21 Å (177°), all parallel.", "This is the lowest state found from 13 collinear starts. The list's distances and energies, per Fe or Np atom, are from rougher runs with fewer k-points, on the structure relaxed from parallel spins. With the two compared states relaxed and with the full k-points, this state lies 128 meV per Fe or Np atom below parallel spins. The list leaves out further states, from −70 up.", "The ground state's band edges weren't searched for again with spin–orbit coupling, so its gap with that may be too wide."]}}